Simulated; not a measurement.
{"formula": "Ag8Te", "space_group": "I4/mmm", "property": "electric field gradients and quadrupole couplings", "method": {"name": "r²SCAN", "program": "dft", "known_error": "In our tests on 74 crystals, 83 quadrupole couplings of various elements lay typically 10% from the measured ones, and within 25% four times in five, though small ones can be far off."}, "notes": ["The gradients are for atoms at rest. Vzz is the tensor's principal value of largest size. A site's number counts its element's sites in the structure's order.", "Spin–orbit coupling is left out, which can move the gradients at and beside Te. In our tests it moved some heavy elements' by next to nothing, and Bi's in Bi₂Se₃ by over half."], "caution": "Some of these results are doubtful; see the notes after them.", "values": {"sites": {"Ag1": {"Vzz_1e21_V_per_m2": 0.82, "asymmetry": 0.06, "Vzz_axis": "at right angles to c"}, "Ag2": {"Vzz_1e21_V_per_m2": -1.13, "asymmetry": 0.44, "Vzz_axis": "at right angles to c (towards a neighbouring Ag)"}, "Te": {"Vzz_1e21_V_per_m2": -17.4, "asymmetry": 0.0}}}, "structure": {"cell": {"a": 8.997, "c": 4.128}, "sites": [["Ag", "8h", 0.3264, 0.3264, 0], ["Ag", "8i", 0.3399, 0, 0], ["Te", "2a", 0, 0, 0]], "relaxed_in": "r²SCAN", "starting_structure": "a calculated one from the Alexandria database"}, "ground_state": {"method": "r²SCAN", "program": "dft", "energy_above_hull_meV_per_atom": 58, "magnetic_order": "none"}, "notes_on_the_results": {"notes": ["At Ag1, a coarser mesh of k-points changes the gradient by 5%.", "At Ag2, a coarser mesh of k-points changes the gradient by 8%.", "By Löwdin's projections, Ag1's d orbitals hold 9.89 electrons, and dxy + dx²−y² − (dxz + dyz)/2 − dz² is 0.00, with z along the axis of Vzz; Ag2's d orbitals hold 9.89 electrons, and dxy + dx²−y² − (dxz + dyz)/2 − dz² is 0.00, with z along the axis of Vzz. These counts move charge from anions to cations, so they compare only between sites with like neighbours, and to about 0.03 electron. A positive imbalance makes Vzz more positive, but uneven p orbitals, which aren't counted, often outweigh it.", "At Te, a coarser mesh of k-points may change the gradient by up to a quarter, or by 0.04 × 10²¹ V/m² where it is small."]}, "run_times": {"this_property": ["r²SCAN single point with electric field gradients (9 atoms, 2,560 k-points): 17 s on 16 vCPUs (AMD EPYC).", "r²SCAN single point with electric field gradients (9 atoms, 1,029 k-points): 28 s on 4 vCPUs (AMD EPYC).", "r²SCAN single point (9 atoms, 648 k-points): 26 s on 4 vCPUs (AMD EPYC).", "Together these used 8.1 vCPU-minutes."]}}